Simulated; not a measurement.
{"formula": "Ca2CoPtN", "space_group": "P4/mmm", "property": "band gap", "method": {"name": "HSE06, without phonons or spin–orbit coupling", "program": "dft", "known_error": "In our tests HSE06 left no gap in two magnets that are measured to have one of about 1 eV or more."}, "notes": ["The calculation keeps the crystal's symmetry, so it could miss a gap that needs orbitals or charges to order, or atoms to pair.", "The remaining notes are on the crystal's structure and ground state.", "r²SCAN can give a metal moments that are too large, or that the real one lacks, and can choose the wrong order."], "caution": "The crystal's structure or ground state is in some doubt; see the notes after the results.", "values": {"band_gap_eV": 0.0}, "structure": {"cell": {"a": 4.97, "c": 3.53}, "sites": [["Ca", "2e", 0, 0.5, 0.5], ["Co", "1a", 0, 0, 0], ["Pt", "1c", 0.5, 0.5, 0], ["N", "1b", 0, 0, 0.5]], "relaxed_in": "r²SCAN", "starting_structure": "a calculated one from the Alexandria database"}, "ground_state": {"method": "r²SCAN", "program": "dft", "energy_above_hull_meV_per_atom": 43, "band_gap_eV": 0.0, "band_gap_with_spin_orbit_eV": 0.0, "magnetic_order": "antiferromagnetic"}, "notes_on_the_results": {"notes": ["The valence and conduction bands overlap, by at least 0.04 eV.", "The remaining notes are on the crystal's structure and ground state.", "The ground state's bands, in r²SCAN, touch or overlap only slightly, and that functional can close a real gap."]}, "run_times": {"this_property": ["HSE06 single point with band energies, 2 runs (10 atoms, 90 k-points, bands at 8 k-points, spin-polarised): 50 to 72 s each on 16 vCPUs (AMD EPYC).", "PBEsol+U single point, 2 runs (10 atoms, 3×3×3 k-mesh, spin-polarised): 8 s each on 4 vCPUs (AMD EPYC).", "PBEsol+U search for the lowest filling of the orbitals (10 atoms, 3×3×3 k-mesh, spin-polarised, light settings): 28 s on 4 vCPUs (AMD EPYC).", "Together these used 35 vCPU-minutes."]}}